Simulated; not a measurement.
{"material": "amorphous Si₁₉Te₈₁", "family": "infrared chalcogenide glasses", "design": {"base": "Te", "second": "Si", "second_percent": 19, "third": null, "third_percent": 0, "fourth": null, "fourth_percent": 0}, "nominal_atomic_percent": {"Si": 19.0, "Te": 81.0}, "method": "One cell of this glass, which learned potentials quenched from the melt and DFT then relaxed. One cell's values scatter about the glass's. The melts were cooled under a load, which was chosen to bring six trial glasses near their measured densities. So fast a quench leaves more disorder than a real glass has, and the composition may really crystallise or unmix. VASP then calculated the cells in r²SCAN+rVV10 at one k-point, without spin. A cell counts as relaxed if no force is over 0.15 eV/Å. A learned potential proposes how the ions follow a strain or a field, and directions in which it slides are pinned. That can leave one cell's modulus a fifth too high. The moduli are Voigt's averages, an upper bound. Neighbours are counted within 0.4 Å of the sum of their covalent radii but not across four-membered rings, and their means are over the atoms. The mean bond length averages each kind of bond's median. The formation energy is from the elements' crystals and molecules, whose runs had their own cutoff and k-meshes, with no correction. The electrons' responses are plain r²SCAN's. The spectrum is of independent electrons on a finer mesh, with the empty bands raised by HSE06's shift. Tauc's line is fitted where α is 100,000 to 400,000 per cm. The index is at 1550 nm, from that spectrum alone. The index leaves out the defects' absorption, below the Tauc gap or under 0.25 eV in r²SCAN. A nearly gapless cell's index can be a fifth from the others'.", "check_against_measurements": {"summary": "Against measurements on chalcogenide films and glasses, this method's mean error, and its root-mean-square error in a change, were: density 3% low and 4% (32 cases, and 1 with no value); Young's modulus 14% low and 20% (32 cases); index 7% high and 11% (18 cases); dielectric constant κ 4% high and 24% (8 cases, and 2 with no value); Tauc gap 22% low and 29% (27 cases). Over amorphous materials of all sorts, they were 1% high and 2% for 50 bond lengths, and 1% high and 13% for 53 coordination numbers. Between like materials the Tauc gap did no better than predicting no change. There were too few cases to judge dielectric constant κ. No formation energy or thermal conductivity was compared.", "properties": {"density": {"bar": "met", "least_change_taken_as_resolved": "10%"}, "Young's modulus": {"bar": "missed, with an error in a change of 20%, against a bar of 13% and 44% for predicting no change", "least_change_taken_as_resolved": "22%"}, "refractive index": {"bar": "missed, with an error in a change of 11%, against a bar of 3.5% and 22% for predicting no change", "least_change_taken_as_resolved": "13%"}, "mean bond length": {"bar": "missed, with an error in a change of 2.7% among films, against a bar of 2% and 22% for predicting no change", "least_change_taken_as_resolved": "4%"}, "mean coordination number": {"bar": "missed, with an error in a change of 13% (15% among films), against a bar of 10% and 69% for predicting no change", "least_change_taken_as_resolved": "17%"}}, "failed": {"Tauc gap, between like materials": "an error in a change of 29%, against a bar of 9% and 24% for predicting no change"}}, "atoms_in_the_cell": {"Si": 19, "Te": 81}, "density_g_per_cm3": 5.061, "youngs_modulus_gpa": 18.085, "mean_coordination": 2.38, "mean_bond_length_angstrom": 2.635, "formation_energy_ev_per_atom": 0.059, "bulk_modulus_gpa": 15.192, "shear_modulus_gpa": 6.947, "failures": [], "structure_from_the_learned_potential": {"cubic_cell_side_angstrom": 15.178, "positions_angstrom": {"Si": [[4.019, 3.534, 7.646], [1.89, 9.15, 7.854], [10.128, 6.107, 2.551], [14.665, 2.343, 12.782], [6.544, 13.543, 6.806], [13.737, 13.972, 5.26], [5.846, 1.955, 0.94], [5.519, 13.935, 9.831], [9.01, 3.998, 0.623], [13.036, 0.711, 4.124], [12.437, 3.397, 9.914], [3.408, 4.055, 1.238], [1.286, 4.344, 0.248], [13.669, 6.475, 8.343], [14.587, 13.432, 1.831], [11.311, 0.493, 11.913], [6.408, 4.434, 10.174], [4.495, 0.77, 10.42], [7.166, 11.935, 3.599]], "Te": [[5.204, 3.924, 14.644], [9.673, 5.372, 4.928], [7.951, 4.407, 8.169], [12.146, 12.087, 4.691], [11.541, 8.17, 2.256], [14.708, 2.571, 3.873], [13.813, 10.028, 5.258], [11.386, 4.147, 1.562], [10.598, 13.272, 11.527], [7.579, 5.925, 11.786], [13.81, 0.111, 11.99], [13.99, 6.444, 5.862], [1.396, 7.643, 5.812], [4.18, 5.33, 9.397], [13.852, 14.561, 7.724], [4.854, 7.902, 14.509], [9.928, 9.422, 4.19], [4.342, 12.914, 7.872], [5.465, 12.545, 11.937], [7.973, 10.253, 10.027], [10.183, 0.976, 14.165], [14.859, 2.394, 0.133], [1.922, 5.674, 13.343], [1.79, 2.804, 11.827], [6.259, 3.083, 6.444], [1.534, 8.36, 14.284], [9.624, 11.532, 0.613], [13.415, 8.809, 9.247], [5.246, 8.126, 11.781], [0.386, 5.198, 9.402], [12.535, 14.949, 1.819], [6.332, 2.211, 11.37], [5.495, 10.51, 0.099], [11.09, 9.093, 7.729], [3.105, 6.295, 2.456], [3.289, 10.62, 1.809], [7.742, 14.548, 8.785], [8.027, 6.247, 1.136], [11.556, 12.917, 14.176], [2.84, 0.228, 12.271], [14.202, 8.51, 13.165], [2.332, 4.123, 5.894], [5.514, 14.81, 0.027], [8.11, 2.15, 2.06], [13.029, 4.147, 12.258], [0.713, 13.504, 4.041], [4.541, 8.695, 5.015], [11.306, 13.56, 8.192], [10.986, 9.672, 13.091], [10.406, 1.906, 10.038], [9.967, 14.535, 5.864], [10.893, 6.896, 12.927], [11.434, 5.319, 8.622], [3.992, 2.061, 2.674], [1.505, 1.42, 5.463], [1.088, 14.209, 0.092], [9.319, 7.895, 9.552], [1.731, 11.767, 14.102], [1.405, 8.278, 10.159], [0.33, 5.914, 1.972], [8.693, 13.549, 2.406], [13.719, 11.107, 1.228], [0.665, 11.4, 7.63], [7.767, 7.273, 5.435], [7.48, 14.335, 13.296], [3.066, 1.37, 8.437], [1.509, 12.711, 9.984], [5.308, 5.913, 5.112], [7.835, 11.487, 6.036], [14.429, 2.749, 8.529], [4.744, 12.706, 3.515], [12.943, 6.644, 14.88], [8.33, 10.331, 12.799], [4.417, 9.205, 7.744], [6.278, 14.965, 4.757], [0.17, 9.663, 2.892], [7.673, 9.724, 2.396], [11.124, 1.784, 5.362], [9.076, 3.47, 13.338], [3.507, 10.174, 11.01], [15.049, 11.657, 12.012]]}}, "structure_relaxed_by_dft": {"cubic_cell_side_angstrom": 15.278, "positions_angstrom": {"Si": [[4.012, 3.61, 7.559], [1.941, 9.253, 7.905], [10.2, 6.216, 2.591], [14.708, 2.426, 12.911], [6.54, 13.709, 6.773], [13.738, 14.091, 5.308], [5.918, 1.993, 0.94], [5.497, 14.162, 9.813], [9.075, 3.931, 0.791], [13.107, 0.742, 4.153], [12.499, 3.428, 10.018], [3.42, 4.075, 1.227], [1.315, 4.416, 0.223], [13.753, 6.453, 8.371], [14.848, 13.551, 1.951], [11.359, 0.459, 12.151], [6.519, 4.402, 10.025], [4.434, 0.863, 10.404], [7.205, 11.986, 3.596]], "Te": [[5.335, 4.073, 14.862], [9.777, 5.343, 4.925], [8.028, 3.843, 8.032], [12.168, 12.23, 4.59], [11.628, 8.263, 2.327], [14.788, 2.613, 3.877], [13.603, 10.055, 5.378], [11.442, 4.163, 1.737], [10.688, 13.332, 11.69], [7.867, 5.866, 11.504], [13.861, 0.135, 12.273], [14.175, 6.669, 5.898], [1.552, 7.706, 5.879], [4.397, 5.487, 9.182], [13.786, 14.594, 7.812], [4.95, 7.905, 14.587], [9.823, 9.276, 4.353], [4.33, 13.127, 7.842], [5.536, 12.752, 11.915], [7.95, 10.254, 9.957], [10.148, 0.84, 14.411], [14.902, 2.549, 0.152], [1.965, 5.723, 13.387], [1.744, 2.789, 11.928], [6.123, 3.09, 6.205], [1.643, 8.302, 14.404], [9.699, 11.475, 0.589], [13.468, 8.768, 9.369], [5.373, 8.156, 11.861], [0.369, 5.106, 9.374], [12.768, 15.067, 1.802], [6.144, 2.371, 11.473], [5.484, 10.542, 0.115], [11.286, 9.24, 7.715], [3.188, 6.356, 2.399], [3.405, 10.477, 2.007], [7.691, 14.808, 8.746], [8.133, 6.238, 1.13], [11.551, 13.027, 14.416], [2.784, 0.206, 12.231], [14.329, 8.691, 13.529], [2.321, 4.219, 5.82], [5.556, 15.027, 15.162], [8.063, 2.176, 2.282], [13.154, 4.296, 12.316], [0.712, 13.669, 4.244], [4.677, 8.919, 5.038], [11.256, 13.617, 8.228], [11.0, 9.678, 12.823], [10.504, 1.888, 10.238], [9.941, 14.706, 5.94], [10.936, 6.927, 13.074], [11.492, 5.285, 8.615], [3.948, 1.971, 2.551], [1.555, 1.493, 5.4], [1.347, 14.288, 0.263], [9.347, 7.945, 9.444], [1.803, 11.93, 14.198], [1.469, 8.265, 10.186], [0.43, 5.961, 2.009], [8.698, 13.545, 2.289], [14.101, 11.183, 1.388], [0.626, 11.448, 7.77], [7.89, 7.006, 6.11], [7.538, 14.342, 13.274], [2.929, 1.557, 8.503], [1.501, 12.91, 9.995], [5.505, 6.123, 5.008], [7.903, 11.68, 6.065], [14.447, 2.673, 8.592], [4.779, 12.755, 3.475], [12.933, 6.808, 15.102], [8.382, 10.423, 12.754], [4.476, 9.366, 7.776], [6.372, 15.006, 4.621], [0.272, 9.766, 3.216], [7.662, 9.682, 2.538], [11.169, 1.81, 5.364], [9.057, 3.339, 13.635], [3.477, 10.031, 11.116], [15.258, 11.828, 12.119]]}}, "run_times": ["melt and quench on a learned NEP in LAMMPS, and an anneal on PET-MAD-S 1.6, 6 runs (100 atoms): 973 to 1,748 s each on 4 vCPUs (AMD EPYC).", "r²SCAN+rVV10 relaxation in VASP, 6 runs (100 atoms): 634 to 2,003 s each on 16 vCPUs (AMD EPYC, Intel Xeon).", "r²SCAN response to a field in VASP, with no result, 3 runs: 103 to 149 s each on 16 vCPUs (AMD EPYC, Intel Xeon).", "r²SCAN+rVV10 elastic constants in VASP, 6 runs (100 atoms): 845 to 1,619 s each on 16 vCPUs (AMD EPYC, Intel Xeon).", "HSE06 levels in VASP, 4 runs (100 atoms): 159 to 258 s each on 16 vCPUs (AMD EPYC, Intel Xeon).", "r²SCAN optical spectrum in VASP, 4 runs (100 atoms): 579 to 827 s each on 16 vCPUs (AMD EPYC).", "r²SCAN response to a field in VASP (100 atoms): 1,432 s on 16 vCPUs (Intel Xeon).", "r²SCAN+rVV10 force constants in VASP (100 atoms): 567 s on 16 vCPUs (Intel Xeon)."]}